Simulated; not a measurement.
{"formula": "KNa2CeBr6", "space_group": "R3", "property": "magnetic ordering temperature, exchange couplings and magnons", "method": {"name": "r²SCAN+U (U = 1 eV on Ce) fit to collinear orders' energies, with a classical Monte Carlo", "program": "The DFT code and UppASD 6.0.2", "known_error": "Our tests had too few crystals with such spins to give its error."}, "notes": ["These values belong to the calculated collinear order, which may well not be the real one, and another order would have others.", "The couplings are from the energies of collinear orders, with the relaxed crystal held. 10 runs were made, in cells of up to 40 atoms. The k-meshes have 12 to 18 points.", "The remaining notes are on the crystal's structure and ground state.", "In our tests on UO₂, CeO₂ and CeF₃, the gap in r²SCAN+U was about 1 to 3 eV too narrow (against the measured gaps in Chen and Kaltsoyannis, J. Phys. Chem. C 126, 11426, 2022; Lukens et al., Chemical Science, 2023; and Itoh et al., Journal of Luminescence, 2009).", "r²SCAN+U can choose the wrong magnetic order, or give one to a crystal that really has none."], "caution": "Some of these results are doubtful; see the notes after them.", "structure": {"cell": {"a": 7.601, "c": 20.643}, "sites": [["K", "3a", 0, 0, 0], ["Na", "3a", 0, 0, 0.1985], ["Na", "3a", 0, 0, 0.7088], ["Ce", "3a", 0, 0, 0.5145], ["Br", "9b", 0.0094, 0.3466, 0.778], ["Br", "9b", 0.066, 0.7126, 0.2736]], "relaxed_in": "r²SCAN+U (U = 1 eV on Ce)", "starting_structure": "a calculated one from the Alexandria database"}, "values": {"curie_temperature_K": null}, "ground_state": {"method": "r²SCAN+U", "program": "dft", "energy_above_hull_meV_per_atom": 28, "magnetic_order": "ferromagnetic", "kind_of_order_is_decided_in_this_method": false}, "notes_on_the_results": {"notes": ["Because of the f moments of Ce, none of the figures below is given as a value.", "They are fitted to E = −Σ J e·e over pairs of unit vectors, so a positive J favours parallel spins. There are 2 couplings, out to 8.2 Å, which take in those of longer bonds. The fit misses the energies by 0.00 meV per spin, where those energies span 0.00 meV per spin. The spins are Ce 1.0 μB, by the orders' net moments. Spin–orbit coupling is left out, and the functional describes the f moments of Ce badly, so what follows may be far from the truth.", "No coupling reaches 0.01 meV, so its spins are as good as free, and there are no values.", "The remaining notes are on the crystal's structure and ground state.", "The magnetic order is undecided, since the lowest states are too close to rank with confidence. The spins lie 7.6 Å or more apart and hardly couple, so they would be paramagnetic at all but the lowest temperatures."]}, "run_times": {"this_property": ["r²SCAN+U single point, 8 runs (spin-polarised): from 33 s (20 atoms, 18 k-points) to 2.8 min (40 atoms, 12 k-points) on 16 vCPUs (Intel Xeon), summing to 12 min.", "r²SCAN+U single point, 2 runs (20 atoms, 16 k-points, spin-polarised): 97 s to 2.2 min each on 4 vCPUs (Intel Xeon).", "Together these used 3.4 vCPU-hours."]}}